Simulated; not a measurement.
{"formula": "Er5Si4", "space_group": "P2_1/c", "property": "orbital make-up of the electronic states", "method": {"name": "r²SCAN, with Löwdin's projections of the states", "program": "our DFT code", "known_error": "In our tests on 61 crystals, our DFT code and VASP agreed within 0.05 eV on a centre and 1 point on a share nine times in ten, but another choice of orbitals often changes a share by 10 to 60% of itself, and typically moves a centre by 0.1 eV, or by 0.3 for an early metal's d and 0.7 for a metal's p."}, "notes": ["Our DFT code projects the states on free atoms' orbitals, made orthogonal by Löwdin's method, and our own script averages over energy, so counts and shares are approximate.", "A shell's centre is the mean energy of the middle 80% of its filled states, over all its element's atoms, and its marks are the means around their 10% and 90% points. Its count includes its share of the bonds, so a formally empty shell has one too.", "Energies are from the Fermi level, and states are counted down to −17 eV. A shell may have gaps between its marks, so its centre is a mean and needn't be a level. Weight in a distant band can pull a mark far out, and the centre too.", "Densities of states are of both spins, and are converged to about 5%, except beside narrow peaks and in dips. Those at the Fermi level are averaged over about 0.1 eV, so beside a steep edge they take in its tail.", "The rest of the states lies in shells that aren't named, such as most elements' outer s, or in no orbital, as between the atoms. Most metals' empty p shells aren't projected on, so their neighbours' counts and shares take in part of that weight.", "The d shell of Er is wide enough to take in part of the neighbours' states, so its weight in the filled states and at the Fermi level can be too high.", "The remaining notes are on the crystal's structure and ground state.", "Er is calculated as trivalent, with its 4f electrons held in the core, so their moment and levels are left out. Its PAW file is pslibrary's, regenerated with an added f projector that was set by agreement with VASP."], "caution": "The crystal's structure or ground state is in some doubt; see the notes after the results.", "structure": {"cell": {"a": 14.428, "b": 7.573, "c": 7.414, "beta": 94.03}, "sites": [["Er", "4e", 0.1011, 0.1802, 0.4902], ["Er", "4e", 0.1193, 0.6641, 0.6397], ["Er", "4e", 0.2459, 0.0034, 0.8234], ["Er", "4e", 0.3778, 0.678, 0.6721], ["Er", "4e", 0.3988, 0.1835, 0.5216], ["Si", "4e", 0.0428, 0.5331, 0.2901], ["Si", "4e", 0.2518, 0.6092, 0.9517], ["Si", "4e", 0.2521, 0.1303, 0.2084], ["Si", "4e", 0.4588, 0.5276, 0.3536]], "relaxed_in": "r²SCAN", "starting_structure": "a measured one from the Crystallography Open Database"}, "values": {"filled_shells": {"Er 5d": {"electrons_per_atom": 2.1, "centre_eV": -2.35, "lower_mark_eV": -6.8, "upper_mark_eV": -0.3}, "Si 3p": {"electrons_per_atom": 3.1, "centre_eV": -2.43, "lower_mark_eV": -4.7, "upper_mark_eV": -1.0}}, "states_at_the_fermi_level_per_eV_per_atom": 0.44, "mean_states_per_eV_per_atom_in_ranges_from_the_fermi_level": {"−1.5 to 0 eV": 0.51, "−0.3 to 0 eV": 0.55, "0 to 0.3 eV": 0.64, "0 to 1.5 eV": 0.53}, "shares_at_the_fermi_level_percent": {"Er 5d": 77, "Si 3p": 14, "the rest": 9}, "states_at_the_fermi_level_per_eV_per_atom_of_its_element": {"Er 5d": 0.62, "Si 3p": 0.14}}, "ground_state": {"method": "r²SCAN", "program": "our DFT code", "energy_above_hull_meV_per_atom": 18, "magnetic_order_without_4f_moments": "ferromagnetic", "kind_of_order_is_decided_in_this_method": false}, "notes_on_the_results": {"notes": ["Within 1.5 eV of the Fermi level the density of states, per eV and atom and averaged over about 0.1 eV, is highest (1.10) at −1.45 eV. It stays above half of that from −2.83 to −1.07 eV, which reaches beyond those 1.5 eV. Within 1.5 eV of the Fermi level it is lowest (0.12) at −0.80 eV.", "The remaining notes are on the crystal's structure and ground state.", "The magnetic order is undecided, since the lowest states are too close to rank with confidence. DFT often gives a metal weak moments, outside its 4f shells, that the real one lacks, so this one's may not be real. In the real crystal, ordered 4f spins can induce such weak moments, and set their order."]}, "run_times": {"this_property": ["Our DFT code, r²SCAN single point with density of states (36 atoms, 75 k-points, 405-point k-mesh for the density of states, spin-polarised): 7.2 min on 16 vCPUs (AMD EPYC)."]}}